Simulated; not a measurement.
{"formula": "Ta5Mn3", "space_group": "P4/mmm", "property": "relaxed structure and formation energy", "method": {"name": "r²SCAN", "program": "our DFT code", "known_error": "On alloys and other crystals with few anions or none in our tests, it missed measured formation enthalpies by 0.05 eV per atom and volumes by 1.5% on average. Its competing phases and elements may have used any of our builds. Put on one zero, their energies agreed within 0.13 meV per atom in nine of ten, but about one magnetic run in fifty ended in another state."}, "notes": ["A learned potential took the relaxation's first steps, and DFT finished it. No distortion of lower symmetry was looked for, except any that an order of spins or orbitals brings, so the crystal may be unstable against one.", "The values with spin–orbit coupling rest on a further run, with no atom moved. All the others leave it out. In our tests on six compounds, our DFT code and VASP differed by 0.01 eV per atom on average in the coupling's effect on the formation energy.", "The hull is built from a list of measured and predicted phases of these elements, in the same method. Most of those were relaxed by a learned potential and then loosely by DFT, which in a few left the potential's cell as it was.", "In our tests the cohesive energies of 22 transition metals missed by 0.4 eV per atom on average, and a compound carries its elements' errors in proportion.", "The states at the Fermi level are averaged over about 0.1 eV.", "A label such as Ta1 counts that element's sites, in the structure's order.", "The formation energy is relative to bcc Ta and antiferromagnetic δ-Mn (lower in r²SCAN than its usual form).", "Our list of phases has no other structure of this formula, so none was compared."], "values": {"formation_energy_eV_per_atom": -0.088, "energy_above_hull_meV_per_atom": 13, "cohesive_energy_eV_per_atom": 6.27, "band_gap_eV": 0.0, "states_at_fermi_level_per_eV_per_atom": 0.3, "unenhanced_sommerfeld_coefficient_mJ_per_K2_per_mol_of_atoms": 0.7, "density_g_per_cm3": 14.65, "volume_Å3_per_atom": 15.15, "magnetic_order": "none", "formation_energy_with_spin_orbit_eV_per_atom": -0.1, "band_gap_with_spin_orbit_eV": 0.0, "states_at_fermi_level_with_spin_orbit_per_eV_per_atom": 0.3, "dimensions_of_bonding": 3, "is_polar": false, "nearest_neighbours_Å": {"Ta–Mn": 2.64}, "neighbours": {"Ta1": "8 Mn at 2.65 Å and 6 Ta (2 at 3.02 and 4 at 3.08 Å)", "Ta2": "5 Mn (4 at 2.64 and 1 at 3.37 Å) and 9 Ta (4 at 2.86, 1 at 3.02 and 4 at 3.08 Å)", "Ta3": "5 Mn (4 at 2.65 and 1 at 3.36 Å) and 9 Ta (4 at 2.86, 1 at 3.02 and 4 at 3.08 Å)", "Mn1": "10 Ta (8 at 2.65 and 2 at 3.37 Å) and 4 Mn at 3.08 Å", "Mn2": "9 Ta (4 at 2.64, 4 at 2.65 and 1 at 3.36 Å) and 5 Mn (1 at 3.04 and 4 at 3.08 Å)"}, "lowest_mixture_of_other_formulas": [{"formula": "TaMn", "space_group": "Pm-3m", "share_of_atoms": 0.75, "formation_energy_eV_per_atom": -0.131, "structure_is_by_analogy": true}, {"formula": "Ta", "space_group": "P-42_1m", "share_of_atoms": 0.25, "formation_energy_eV_per_atom": -0.01, "lies_below_the_elements_reference": true, "structure_is_from": "the Materials Project"}], "energy_above_that_mixture_meV_per_atom": 13}, "structure": {"cell": {"a": 3.078, "c": 12.789}, "sites": [["Ta", "1a", 0, 0, 0], ["Ta", "2g", 0, 0, 0.2363], ["Ta", "2h", 0.5, 0.5, 0.382], ["Mn", "1b", 0, 0, 0.5], ["Mn", "2h", 0.5, 0.5, 0.1189]], "relaxed_in": "r²SCAN", "before_relaxation": {"source": "a calculated one from the Alexandria database", "space_group": "P4/mmm", "cell": {"a": 3.097, "c": 12.837}, "sites": [["Ta", "1a", 0, 0, 0], ["Ta", "2g", 0, 0, 0.2367], ["Ta", "2h", 0.5, 0.5, 0.3817], ["Mn", "1b", 0, 0, 0.5], ["Mn", "2h", 0.5, 0.5, 0.119]]}}, "notes_on_the_results": {"notes": ["The relaxed crystal is itself among the listed phases, one from Alexandria.", "No lower state came from starting with parallel or opposed spins.", "Its electrons could fill whole bands, but these overlap the next by at least 1.78 eV."]}, "run_times": {"relaxation_and_ground_state": ["The learned potential PET-OMat, first guess at the structure, which DFT may not use (8 atoms): 11 s on 4 vCPUs (Intel Xeon).", "Our DFT code, r²SCAN single point, 13 runs: from 5 s (8 atoms, 768 k-points) to 56 s (16 atoms, 128 k-points, spin-polarised, light settings) on 4 vCPUs, summing to 4.4 min.", "Our DFT code, r²SCAN single point, 4 runs (16 atoms, 128 k-points, spin-polarised, light settings): 16 to 22 s each on 16 vCPUs (AMD EPYC), summing to 70 s.", "Our DFT code, r²SCAN relaxation, 2 runs (8 atoms, 4 steps): 16 s (288 k-points) and 21 s (768 k-points) on 4 vCPUs (Intel Xeon Platinum 8488C).", "Our DFT code, r²SCAN relaxation, 2 runs (8 atoms, 256 k-points, spin-polarised, 7 steps): 11 to 13 s each on 16 vCPUs (AMD EPYC).", "Our DFT code, r²SCAN single point (8 atoms, 256 k-points, spin-polarised, light settings): 39 s on 4 vCPUs (AMD EPYC).", "Our DFT code, r²SCAN single point with band energies (8 atoms, 507 k-points, bands at 198 k-points): 28 s on 4 vCPUs (Intel Xeon Platinum 8488C).", "Our DFT code, r²SCAN single point with density of states (8 atoms, 200 k-points, 1,600-point k-mesh for the density of states): 32 s on 4 vCPUs (Intel Xeon Platinum 8124M).", "Our DFT code, r²SCAN+SOC single point with density of states (8 atoms, 200 k-points, 1,600-point k-mesh for the density of states): 33 s on 4 vCPUs (Intel Xeon 6975P-C).", "Together these used 55 vCPU-minutes."]}}